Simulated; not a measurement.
{"formula": "Ca2NpIr3", "space_group": "R-3m", "property": "plasma frequency and Fermi velocity", "method": {"name": "r²SCAN", "program": "The DFT code and BoltzTraP2 26.3.1", "known_error": "In our tests on 28 metals, its plasma frequencies missed the measured ones by 13% in the median and were mostly too high, most of all in the magnets Fe and FeSn, at 1.7 and 2.6 times the measured."}, "notes": ["BoltzTraP2 interpolated the bands from 489 irreducible k-points. The sums over the Fermi surface are at 300 K, without spin–orbit coupling. The plasma frequency is Drude's, unscreened. All electrons are taken to have one mean free path λ, which isn't calculated. Correlations that make electrons heavier are left out.", "In reality an actinide's 5f bands are much changed by spin–orbit coupling and by correlation, which are left out, so these figures are only a rough guide wherever those bands reach the Fermi level.", "These are the figures of the magnetic order that is given, and can change much with that order.", "The remaining notes are on the crystal's structure and ground state.", "A partly filled 5f shell has several states in r²SCAN, and a calculation can end in one that is up to 0.1 eV per atom above the lowest, with another gap and another ranking of the magnetic orders. In our tests, r²SCAN's volumes for metals with moments on uranium, plutonium or americium ran from 6% too small to 15% too large.", "The ground state's moments on neptunium are the spins alone, without the orbital moments that spin–orbit coupling brings. The real moments on neptunium, and their order, may be quite different, and in many such metals they vanish.", "DFT can miss strong correlation in the 5f bands of neptunium, so the real states at the Fermi level may be quite different.", "r²SCAN can give a metal moments that are too large, or that the real one lacks, and can choose the wrong order."], "values": {"plasma_frequency_eV": 3.01, "rms_fermi_velocity_1e5_m_per_s": 2.98, "resistivity_times_mean_free_path_1e-16_ohm_m2": 18.7, "lowest_plasma_frequency_eV": 2.76, "highest_plasma_frequency_eV": 3.45, "resistivity_times_mean_free_path_along_best_axis_1e-16_ohm_m2": 14.3, "resistivity_times_mean_free_path_along_worst_axis_1e-16_ohm_m2": 22.1, "spin_polarisation_of_current_percent": -22}, "structure": {"cell": {"a": 5.761, "c": 12.374}, "sites": [["Ca", "6c", 0, 0, 0.3782], ["Np", "3a", 0, 0, 0], ["Ir", "9d", 0.5, 0, 0.5]], "relaxed_in": "r²SCAN", "starting_structure": "a guess, made by putting other elements into another crystal's structure, and relaxing or resizing it with learned potentials"}, "ground_state": {"method": "r²SCAN", "program": "dft", "energy_above_hull_meV_per_atom": 0, "magnetic_order": "ferromagnetic"}, "notes_on_the_results": {"notes": ["The plasma frequency is 2.76 eV in the ab plane and 3.45 along c, with a root mean square of 3.01.", "The resistivity times λ is 22.1 × 10⁻¹⁶ Ω m² in the ab plane and 14.3 along c, with a harmonic mean of 18.7.", "The mean plasma frequency is 1.87 eV for the majority spin and 2.36 eV for the minority spin, which add in squares. In these sums the two spins have 0.45 and 0.32 states per eV and atom, with root-mean-square velocities of 2.43 and 3.60 × 10⁵ m/s. With one relaxation time, the current's spin polarisation is 22%, in favour of the minority spin."]}, "run_times": {"this_property": ["r²SCAN single point with band energies, 5 runs (6 atoms, 784 k-points, spin-polarised): from 22 s (bands at 77 k-points) to 52 s (bands at 489 k-points) on 16 vCPUs (Intel Xeon), summing to 3.0 min.", "BoltzTraP2, band interpolation and Boltzmann transport, 3 runs (6 atoms, 9 bands): from 5 s (77 irreducible k-points) to 8 s (231 irreducible k-points) on 4 vCPUs (AMD EPYC), summing to 20 s.", "Together these used 49 vCPU-minutes."]}}